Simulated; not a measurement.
{"formula": "SrAuZn2Si", "space_group": "Imm2", "property": "electric field gradients and quadrupole couplings", "method": {"name": "r²SCAN", "program": "dft", "known_error": "These runs use's own PAW data, which differ from the ground state's."}, "notes": ["The gradients are for atoms at rest. Vzz is the tensor's principal value of largest size. A coupling is the size of eQVzz/h, for the isotope's tabulated quadrupole moment Q (Stone, IAEA, INDC(NDS)-0833, 2021). A site's number counts its element's sites in the structure's order.", "Spin–orbit coupling is left out, which can move the gradients at and beside Au. In our tests it moved some heavy elements' by next to nothing, and Bi's in Bi₂Se₃ by over half."], "caution": "Some of these results are doubtful; see the notes after them.", "structure": {"cell": {"a": 4.316, "b": 4.386, "c": 10.48}, "sites": [["Sr", "2a", 0, 0, 0], ["Au", "2b", 0, 0.5, 0.2572], ["Zn", "2a", 0, 0, 0.612], ["Zn", "2b", 0, 0.5, 0.7514], ["Si", "2a", 0, 0, 0.3765]], "relaxed_in": "r²SCAN", "starting_structure": "a calculated one from the Alexandria database"}, "values": {"sites": {"Sr": {"Vzz_1e21_V_per_m2": 1.07, "asymmetry": 0.68, "isotope": "87Sr", "quadrupole_coupling_size_MHz": 7.9, "highest_NQR_line_MHz": 1.27}, "Au": {"Vzz_1e21_V_per_m2": 14.3, "asymmetry": 0.96, "Vzz_axis": "along a", "isotope": "197Au", "quadrupole_coupling_size_MHz": 189, "highest_NQR_line_MHz": 108}, "Zn1": {"Vzz_1e21_V_per_m2": -2.45, "asymmetry": 0.49, "isotope": "67Zn", "quadrupole_coupling_size_MHz": 7.22, "highest_NQR_line_MHz": 2.08}, "Zn2": {"Vzz_1e21_V_per_m2": 3.22, "asymmetry": 0.08, "isotope": "67Zn", "quadrupole_coupling_size_MHz": 9.49, "highest_NQR_line_MHz": 2.84}, "Si": {"Vzz_1e21_V_per_m2": 1.92, "asymmetry": 0.51}}}, "ground_state": {"method": "r²SCAN", "program": "dft", "energy_above_hull_meV_per_atom": 63, "magnetic_order": "none"}, "notes_on_the_results": {"notes": ["By Löwdin's projections in the DFT code, Au's d orbitals hold 9.66 electrons, and dxy + dx²−y² − (dxz + dyz)/2 − dz² is −0.06, with z along the axis of Vzz. These counts move charge from anions to cations, so they compare only between sites with like neighbours, and to about 0.03 electron. A positive imbalance makes Vzz more positive, but uneven p orbitals, which aren't counted, often outweigh it.", "The gradient at Au is less sure than the known error says. Those of linear gold(I) were 11 to 38% too small, and those of square-planar gold(III) up to 1.9 mm/s off, most of all where the measured one is near zero.", "At Sr, Zn1, Zn2 and Si, a coarser mesh of k-points may change the gradient by up to a quarter, or by 0.04 × 10²¹ V/m² where it is small.", "Where the asymmetry is near 1, Vzz's sign and axis say little."]}, "run_times": {"this_property": ["r²SCAN single point with electric field gradients (5 atoms, 4,000 k-points): 87 s on 4 vCPUs (Intel Xeon).", "r²SCAN single point with electric field gradients on a coarser k-mesh as a check (5 atoms, 1,944 k-points): 68 s on 4 vCPUs (Intel Xeon).", "r²SCAN single point (5 atoms, 864 k-points): 47 s on 4 vCPUs (Intel Xeon).", "Together these used 13 vCPU-minutes."]}}